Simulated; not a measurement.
{"material": "Rh on H-terminated diamond(110)", "family": "contacts to diamond", "design": {"semiconductor": "diamond", "face": "(110)", "contact": "Rh", "termination": "H"}, "name": "Rh on H-terminated diamond(110)", "semiconductor": "diamond", "semiconductor_face": "(110)", "contact": "Rh", "contact_structure": "fcc", "contact_space_group": "Fm-3m", "spin": "none, so any magnetic order is left out", "terminating_element": "H", "segregated_element": null, "method": "Periodic cells of alternating semiconductor and contact, each with two interfaces and its own orientation of the contact, which takes the strain. The learned potential PET-MAD chose each cell's endings and arrangement. Our DFT code then relaxed all but the semiconductor's middle in r²SCAN (PAW, 480 eV). A barrier joins r²SCAN's Fermi level to the bulk's HSE06 band edges through the electrostatic potential in that middle, with spin–orbit coupling in the valence edge. It and the interface energy are means of the cell's two interfaces. The interface energy is against the bulk semiconductor and the strained contact, whose strain energy is the learned potential's, at the chemical potentials given, which are in the middle of any range that is left free, and against the pure element for any added atoms. That with no reservoir has each cell at the potentials that favour it least, of those that the two crystals allow. A relaxation has settled once its forces are under 0.12 eV/Å and the next step promises under 0.03 eV, or once they are under 0.35 eV/Å and two steps have gained under 0.03 eV.", "check_against_measurements": {"summary": "This method failed its comparison with measurements on such contacts. Against published hole barriers of 38 contacts on bare or terminated diamond, it was 0.62 eV off (root mean square), and 0.31 eV too high on average. The difference between two contacts or terminations was 0.66 eV off, which ties with the 0.67 eV of predicting none. Compounds and interface energies are unchecked. That comparison came before terminated faces were made to keep their order, and a rerun of most of those cases was no better. The calculated gap is 5.30 eV, against a measured 5.47 (as quoted by Baumann and Nemanich, Journal of Applied Physics 83, 2072, 1998). So these values are this method's, and aren't known to be a real contact's.", "properties": {}}, "notes": ["with one cell, the barrier is that of the arrangement found, and another search could give a different one", "every interface is clean and at 0 K; the search lets the outer 3 to 4 Å of each crystal mix, which for a reactive metal can take up most or all of the contact, as that may be only 11 Å thick", "the search is short and can miss the lowest arrangement, and the barriers have no image lowering or band bending", "the k-mesh is shifted to leave out the zone's centre, so states at a band's very edge aren't sampled; a negative barrier means that the Fermi level lies in the band, and its size is rough", "VASP supplied the band edges' small steps from the k-mesh to the true extrema, and the spin–orbit shift", "each face has one terminating atom for each of its outer atoms, and the search favoured arrangements that keep that layer on it under the contact"], "caution": "Some of these results are doubtful; see the notes after them.", "electron_barrier_eV": 4.84, "hole_barrier_eV": 0.46, "hse06_band_gap_eV": 5.3, "interface_energy_J_per_m2": 1.58, "interface_energy_with_no_reservoir_J_per_m2": 1.58, "values_are": "means over the cells", "cells_without_a_result": 0, "barrier_standard_error_eV": 0.14, "barrier_standard_error_is": "from the 0.14 eV by which such a contact's cells usually scatter", "chemical_potentials_against_the_elements_eV": {"C": 0.0, "Rh": 0.0}, "cells": [{"contact_face": "(100)", "contact_strains_percent": [4.8, -1.2], "area_angstrom2": 44.8, "formula": "C160H20Rh42", "electron_barrier_eV": 4.84, "hole_barrier_eV": 0.46, "interface_energy_J_per_m2": 1.58, "k_mesh": [4, 4, 1], "largest_force_eV_per_angstrom": 0.179, "relaxation_settled": true, "thickest_mixed_layer_angstrom": 0.0, "contact_atoms": 42, "contact_atoms_over_3.6_angstrom_from_the_semiconductors": 42, "structure_from_the_learned_potential": {"lattice_angstrom": [[-5.035, 3.561, 0.0], [-2.518, -7.121, 0.0], [1.22, -2.968, 37.361]], "species": ["Rh", "Rh", "Rh", "Rh", "Rh", "Rh", "Rh", "Rh", "Rh", "Rh", "Rh", "Rh", "H", "H", "H", "H", "H", "H", "H", "H", "H", "H", "C", "C", "C", "C", "C", "C", "C", "C", "C", "C", "C", "C", "C", "C", "C", "C", "C", "C", "C", "C", "C", "C", "C", "C", "C", "C", "C", "C", "C", "C", "C", "C", "C", "C", "C", "C", "C", "C", "C", "C", "C", "C", "C", "C", "C", "C", "C", "C", "C", "C", "C", "C", "C", "C", "C", "C", "C", "C", "C", "C", "C", "C", "C", "C", "C", "C", "C", "C", "C", "C", "C", "C", "C", "C", "C", "C", "C", "C", "C", "C", "C", "C", "C", "C", "C", "C", "C", "C", "C", "C", "C", "C", "C", "C", "C", "C", "C", "C", "C", "C", "C", "C", "C", "C", "C", "C", "C", "C", "C", "C", "C", "C", "C", "C", "C", "C", "C", "C", "C", "C", "C", "C", "C", "C", "C", "C", "C", "C", "C", "C", "C", "C", "C", "C", "C", "C", "C", "C", "C", "C", "C", "C", "C", "C", "C", "C", "C", "C", "C", "C", "C", "C", "C", "C", "C", "C", "C", "C", "C", "C", "H", "H", "H", "H", "H", "H", "H", "H", "H", "H", "Rh", "Rh", "Rh", "Rh", "Rh", "Rh", "Rh", "Rh", "Rh", "Rh", "Rh", "Rh", "Rh", "Rh", "Rh", "Rh", "Rh", "Rh", "Rh", "Rh", "Rh", "Rh", "Rh", "Rh", "Rh", "Rh", "Rh", "Rh", "Rh", "Rh"], "cartesian_positions_angstrom": [[-6.28, -2.514, -14.923], [-2.504, -3.702, -14.922], [-5.02, -4.889, -14.921], [-3.763, -1.327, -14.92], [-5.023, 1.046, -14.918], [-1.244, -0.142, -14.918], [-4.391, -3.111, -13.154], [-3.132, 0.451, -13.153], [-4.384, 2.828, -13.149], [-5.654, -0.734, -13.148], [-3.129, -5.488, -13.148], [-1.881, -1.928, -13.147], [-6.29, -2.347, -10.336], [-1.248, -2.356, -10.325], [-3.772, -2.346, -10.331], [-5.026, -3.868, -10.324], [-2.516, -0.313, -10.328], [-5.031, -0.317, -10.333], [-3.774, -5.911, -10.331], [-2.512, -3.873, -10.341], [-5.029, 3.256, -10.327], [-3.772, 1.214, -10.323], [-3.772, -1.757, -9.407], [-6.291, -1.757, -9.413], [-2.516, -0.906, -9.408], [-5.031, -0.905, -9.408], [-1.254, -1.755, -9.407], [-5.027, -4.467, -9.406], [-3.767, -5.318, -9.409], [-2.512, -4.461, -9.416], [-3.772, 1.808, -9.402], [-5.03, 2.658, -9.408], [-5.034, 0.011, -8.18], [-5.032, -3.555, -8.18], [-3.773, -2.672, -8.181], [-2.515, 0.005, -8.18], [-6.287, -2.669, -8.182], [-7.546, -3.553, -8.179], [-2.514, -3.555, -8.182], [-1.255, 0.887, -8.183], [-3.771, 0.89, -8.179], [-1.259, -2.668, -8.18], [-3.774, -1.779, -6.919], [-2.515, -4.447, -6.922], [-5.034, -0.884, -6.923], [-3.774, 1.784, -6.921], [-5.031, -4.447, -6.92], [-6.291, -1.78, -6.92], [-5.034, 2.675, -6.92], [-2.514, -0.885, -6.92], [-3.773, -5.343, -6.922], [-1.256, -1.778, -6.919], [-6.292, -2.669, -5.663], [-3.774, 0.894, -5.665], [-2.516, -3.56, -5.663], [-3.774, -2.67, -5.663], [-7.552, -3.559, -5.663], [-5.034, 0.004, -5.664], [-5.033, -3.56, -5.663], [-1.257, 0.892, -5.664], [-2.516, 0.001, -5.663], [-1.259, -2.666, -5.663], [-6.291, -1.78, -4.404], [-2.515, -4.45, -4.408], [-3.774, 1.78, -4.405], [-5.033, -4.45, -4.407], [-5.033, 2.671, -4.406], [-5.033, -0.887, -4.408], [-2.518, -0.886, -4.406], [-3.775, -1.78, -4.407], [-3.774, -5.341, -4.405], [-1.259, -1.777, -4.403], [-2.518, 0.0, -3.147], [-3.777, -2.67, -3.147], [-5.036, -3.561, -3.147], [-3.777, 0.89, -3.147], [0.0, 0.0, -3.147], [-1.259, -2.67, -3.147], [-2.518, -3.561, -3.147], [-1.259, 0.89, -3.147], [-5.036, 0.0, -3.147], [-6.294, -2.67, -3.147], [-3.777, -5.341, -1.888], [-2.518, -0.89, -1.888], [-3.777, -1.78, -1.888], [-5.036, -4.451, -1.888], [-6.294, -1.78, -1.888], [-5.036, 2.67, -1.888], [-1.259, -1.78, -1.888], [-2.518, -4.451, -1.888], [-3.777, 1.78, -1.888], [-5.036, -0.89, -1.888], [-2.518, -3.561, -0.629], [-1.259, 0.89, -0.629], [-2.518, 0.0, -0.629], [-3.777, -2.67, -0.629], [-5.036, 0.0, -0.629], [-6.294, -2.67, -0.629], [0.0, 0.0, -0.629], [-1.259, -2.67, -0.629], [-5.036, -3.561, -0.629], [-3.777, 0.89, -0.629], [-1.259, -1.78, 0.629], [-2.518, -4.451, 0.629], [-3.777, -5.341, 0.629], [-2.518, -0.89, 0.629], [-3.777, 1.78, 0.629], [-5.036, -0.89, 0.629], [-6.294, -1.78, 0.629], [-5.036, 2.67, 0.629], [-3.777, -1.78, 0.629], [-5.036, -4.451, 0.629], [0.0, 0.0, 1.888], [-1.259, -2.67, 1.888], [-2.518, -3.561, 1.888], [-1.259, 0.89, 1.888], [-5.036, -3.561, 1.888], [-3.777, 0.89, 1.888], [-5.036, 0.0, 1.888], [-6.294, -2.67, 1.888], [-2.518, 0.0, 1.888], [-3.777, -2.67, 1.888], [-6.294, -1.78, 3.147], [-5.036, 2.67, 3.147], [-1.259, -1.78, 3.147], [-2.518, -4.451, 3.147], [-3.777, -1.78, 3.147], [-5.036, -4.451, 3.147], [-3.777, 1.78, 3.147], [-5.036, -0.89, 3.147], [-3.777, -5.341, 3.147], [-2.518, -0.89, 3.147], [-5.034, -3.56, 4.406], [-2.515, -0.0, 4.404], [-5.036, 0.001, 4.407], [-2.515, -7.122, 4.407], [-1.256, 0.89, 4.404], [-1.26, -2.669, 4.405], [-2.516, -3.562, 4.405], [-6.294, -2.669, 4.405], [-3.773, -2.67, 4.407], [-3.774, 0.89, 4.406], [-5.034, -4.45, 5.664], [-5.035, -0.89, 5.665], [-3.773, -5.342, 5.662], [-5.035, 2.671, 5.662], [-1.258, -1.781, 5.664], [-2.517, -0.888, 5.662], [-2.517, -4.448, 5.662], [-6.296, -1.781, 5.664], [-3.777, 1.779, 5.663], [-3.775, -1.781, 5.664], [-5.03, -3.564, 6.925], [-7.552, -3.565, 6.922], [-3.774, -6.229, 6.919], [-3.774, 0.893, 6.922], [-2.516, -0.002, 6.921], [-1.256, -2.67, 6.92], [-3.772, -2.668, 6.922], [-6.29, -2.671, 6.92], [-5.032, -0.003, 6.924], [-2.515, -3.563, 6.921], [-3.772, 1.782, 8.184], [-6.292, -1.781, 8.182], [-3.771, -1.778, 8.185], [-5.034, 2.664, 8.184], [-2.513, -0.892, 8.182], [-3.772, -5.338, 8.18], [-1.258, -1.781, 8.182], [-5.03, -4.456, 8.185], [-2.514, -4.455, 8.181], [-5.032, -0.897, 8.185], [-7.548, -3.543, 9.412], [-3.772, 0.873, 9.413], [-2.514, 0.019, 9.412], [-1.254, 0.871, 9.408], [-6.289, -2.689, 9.413], [-2.515, -3.545, 9.412], [-3.775, -2.689, 9.415], [-5.026, 0.016, 9.413], [-1.252, -2.693, 9.412], [-5.032, -3.542, 9.413], [-5.032, 2.978, 10.329], [-2.512, -0.573, 10.334], [-3.771, -5.656, 10.33], [-3.776, 1.466, 10.335], [-2.516, -4.14, 10.334], [-6.286, -2.1, 10.337], [-5.027, -0.574, 10.336], [-3.778, -2.096, 10.337], [-1.242, -2.099, 10.333], [-5.032, -4.126, 10.34], [-3.158, -6.072, 13.146], [-1.909, -2.513, 13.146], [-4.421, -3.706, 13.145], [-3.171, -0.148, 13.146], [-4.423, 2.231, 13.15], [-5.682, -1.329, 13.15], [-1.281, -0.735, 14.917], [-2.539, 1.637, 14.917], [-5.058, 0.451, 14.919], [-6.316, -3.11, 14.919], [-3.799, -1.924, 14.921], [-2.54, -4.296, 14.921], [-4.43, -3.702, 16.799], [-3.17, -6.076, 16.798], [-4.429, 2.233, 16.798], [-3.17, -0.14, 16.798], [-1.91, -2.514, 16.799], [-5.688, -1.328, 16.799], [-2.54, 1.639, 18.679], [-1.281, -0.734, 18.679], [-5.058, 0.452, 18.679], [-3.799, -1.921, 18.679], [-2.54, -4.294, 18.679], [-6.317, -3.109, 18.679], [-3.172, -0.141, 20.559], [-1.914, -2.514, 20.559], [-5.69, -1.327, 20.559], [-4.43, -3.7, 20.558], [-3.172, -6.074, 20.558], [-4.432, 2.233, 20.558]]}, "structure_relaxed_in_r2scan": {"lattice_angstrom": [[-5.035, 3.561, 0.0], [-2.518, -7.121, 0.0], [1.224, -2.96, 37.179]], "species": ["Rh", "Rh", "Rh", "Rh", "Rh", "Rh", "Rh", "Rh", "Rh", "Rh", "Rh", "Rh", "H", "H", "H", "H", "H", "H", "H", "H", "H", "H", "C", "C", "C", "C", "C", "C", "C", "C", "C", "C", "C", "C", "C", "C", "C", "C", "C", "C", "C", "C", "C", "C", "C", "C", "C", "C", "C", "C", "C", "C", "C", "C", "C", "C", "C", "C", "C", "C", "C", "C", "C", "C", "C", "C", "C", "C", "C", "C", "C", "C", "C", "C", "C", "C", "C", "C", "C", "C", "C", "C", "C", "C", "C", "C", "C", "C", "C", "C", "C", "C", "C", "C", "C", "C", "C", "C", "C", "C", "C", "C", "C", "C", "C", "C", "C", "C", "C", "C", "C", "C", "C", "C", "C", "C", "C", "C", "C", "C", "C", "C", "C", "C", "C", "C", "C", "C", "C", "C", "C", "C", "C", "C", "C", "C", "C", "C", "C", "C", "C", "C", "C", "C", "C", "C", "C", "C", "C", "C", "C", "C", "C", "C", "C", "C", "C", "C", "C", "C", "C", "C", "C", "C", "C", "C", "C", "C", "C", "C", "C", "C", "C", "C", "C", "C", "C", "C", "C", "C", "C", "C", "H", "H", "H", "H", "H", "H", "H", "H", "H", "H", "Rh", "Rh", "Rh", "Rh", "Rh", "Rh", "Rh", "Rh", "Rh", "Rh", "Rh", "Rh", "Rh", "Rh", "Rh", "Rh", "Rh", "Rh", "Rh", "Rh", "Rh", "Rh", "Rh", "Rh", "Rh", "Rh", "Rh", "Rh", "Rh", "Rh"], "cartesian_positions_angstrom": [[-6.281, -2.521, -14.823], [-2.503, -3.707, -14.823], [-5.023, -4.893, -14.821], [-3.762, -1.334, -14.822], [-5.02, 1.039, -14.822], [-1.246, -0.147, -14.822], [-4.391, -3.114, -13.032], [-3.133, 0.446, -13.033], [-4.393, 2.824, -13.034], [-5.651, -0.74, -13.034], [-3.133, -5.488, -13.034], [-1.874, -1.931, -13.034], [-6.287, -2.344, -10.341], [-1.254, -2.346, -10.347], [-3.766, -2.346, -10.345], [-5.035, -3.885, -10.345], [-2.511, -0.321, -10.346], [-5.026, -0.32, -10.344], [-3.774, -5.904, -10.345], [-2.51, -3.883, -10.342], [-5.032, 3.24, -10.348], [-3.775, 1.213, -10.347], [-3.769, -1.761, -9.418], [-6.287, -1.759, -9.417], [-2.513, -0.907, -9.42], [-5.026, -0.909, -9.418], [-1.255, -1.758, -9.421], [-5.033, -4.471, -9.418], [-3.772, -5.317, -9.417], [-2.51, -4.468, -9.418], [-3.774, 1.799, -9.421], [-5.03, 2.651, -9.422], [-5.032, 0.006, -8.19], [-5.031, -3.557, -8.189], [-3.77, -2.672, -8.188], [-2.511, 0.006, -8.191], [-6.291, -2.674, -8.191], [-7.552, -3.559, -8.19], [-2.511, -3.556, -8.189], [-1.251, 0.892, -8.187], [-3.769, 0.889, -8.19], [-1.253, -2.668, -8.19], [-3.774, -1.778, -6.927], [-2.51, -4.448, -6.927], [-5.031, -0.888, -6.927], [-3.774, 1.78, -6.925], [-5.03, -4.45, -6.927], [-6.29, -1.782, -6.928], [-5.03, 2.671, -6.926], [-2.512, -0.889, -6.929], [-3.772, -5.338, -6.922], [-1.256, -1.78, -6.923], [-6.292, -2.67, -5.668], [-3.776, 0.887, -5.668], [-2.518, -3.561, -5.666], [-3.773, -2.669, -5.669], [-7.553, -3.562, -5.666], [-5.038, -0.003, -5.665], [-5.035, -3.56, -5.668], [-1.255, 0.891, -5.666], [-2.517, -0.001, -5.669], [-1.257, -2.67, -5.664], [-6.297, -1.782, -4.408], [-2.517, -4.45, -4.406], [-3.777, 1.778, -4.409], [-5.034, -4.45, -4.408], [-5.033, 2.67, -4.406], [-5.034, -0.892, -4.405], [-2.516, -0.888, -4.408], [-3.776, -1.782, -4.407], [-3.778, -5.342, -4.407], [-1.26, -1.779, -4.406], [-2.518, 0.0, -3.147], [-3.777, -2.67, -3.147], [-5.036, -3.561, -3.147], [-3.777, 0.89, -3.147], [0.0, 0.0, -3.147], [-1.259, -2.67, -3.147], [-2.518, -3.561, -3.147], [-1.259, 0.89, -3.147], [-5.036, 0.0, -3.147], [-6.294, -2.67, -3.147], [-3.777, -5.341, -1.888], [-2.518, -0.89, -1.888], [-3.777, -1.78, -1.888], [-5.036, -4.451, -1.888], [-6.294, -1.78, -1.888], [-5.036, 2.67, -1.888], [-1.259, -1.78, -1.888], [-2.518, -4.451, -1.888], [-3.777, 1.78, -1.888], [-5.036, -0.89, -1.888], [-2.518, -3.561, -0.629], [-1.259, 0.89, -0.629], [-2.518, 0.0, -0.629], [-3.777, -2.67, -0.629], [-5.036, 0.0, -0.629], [-6.294, -2.67, -0.629], [0.0, 0.0, -0.629], [-1.259, -2.67, -0.629], [-5.036, -3.561, -0.629], [-3.777, 0.89, -0.629], [-1.259, -1.78, 0.629], [-2.518, -4.451, 0.629], [-3.777, -5.341, 0.629], [-2.518, -0.89, 0.629], [-3.777, 1.78, 0.629], [-5.036, -0.89, 0.629], [-6.294, -1.78, 0.629], [-5.036, 2.67, 0.629], [-3.777, -1.78, 0.629], [-5.036, -4.451, 0.629], [0.0, 0.0, 1.888], [-1.259, -2.67, 1.888], [-2.518, -3.561, 1.888], [-1.259, 0.89, 1.888], [-5.036, -3.561, 1.888], [-3.777, 0.89, 1.888], [-5.036, 0.0, 1.888], [-6.294, -2.67, 1.888], [-2.518, 0.0, 1.888], [-3.777, -2.67, 1.888], [-6.294, -1.78, 3.147], [-5.036, 2.67, 3.147], [-1.259, -1.78, 3.147], [-2.518, -4.451, 3.147], [-3.777, -1.78, 3.147], [-5.036, -4.451, 3.147], [-3.777, 1.78, 3.147], [-5.036, -0.89, 3.147], [-3.777, -5.341, 3.147], [-2.518, -0.89, 3.147], [-5.035, -3.562, 4.408], [-2.515, -0.0, 4.406], [-5.037, 0.0, 4.408], [-2.518, -7.122, 4.408], [-1.255, 0.892, 4.407], [-1.259, -2.669, 4.407], [-2.517, -3.563, 4.408], [-6.292, -2.67, 4.408], [-3.772, -2.671, 4.407], [-3.773, 0.89, 4.408], [-5.031, -4.452, 5.668], [-5.034, -0.89, 5.668], [-3.776, -5.344, 5.668], [-5.034, 2.671, 5.669], [-1.261, -1.779, 5.667], [-2.516, -0.888, 5.666], [-2.517, -4.45, 5.667], [-6.296, -1.781, 5.67], [-3.778, 1.78, 5.668], [-3.776, -1.78, 5.666], [-5.033, -3.562, 6.928], [-7.552, -3.561, 6.928], [-3.774, -6.231, 6.927], [-3.775, 0.89, 6.928], [-2.517, -0.0, 6.926], [-1.258, -2.669, 6.925], [-3.773, -2.668, 6.926], [-6.29, -2.671, 6.93], [-5.038, -0.001, 6.928], [-2.518, -3.562, 6.926], [-3.776, 1.782, 8.193], [-6.295, -1.777, 8.192], [-3.775, -1.778, 8.19], [-5.033, 2.668, 8.192], [-2.515, -0.892, 8.189], [-3.777, -5.34, 8.191], [-1.258, -1.778, 8.189], [-5.033, -4.453, 8.192], [-2.517, -4.454, 8.189], [-5.033, -0.893, 8.191], [-7.55, -3.543, 9.423], [-3.773, 0.872, 9.424], [-2.514, 0.02, 9.42], [-1.254, 0.87, 9.422], [-6.293, -2.688, 9.424], [-2.515, -3.541, 9.418], [-3.775, -2.69, 9.42], [-5.031, 0.018, 9.422], [-1.254, -2.691, 9.419], [-5.036, -3.54, 9.423], [-5.03, 2.992, 10.348], [-2.518, -0.564, 10.347], [-3.771, -5.666, 10.35], [-3.775, 1.459, 10.349], [-2.515, -4.126, 10.342], [-6.292, -2.102, 10.35], [-5.028, -0.568, 10.348], [-3.778, -2.105, 10.343], [-1.252, -2.107, 10.348], [-5.036, -4.126, 10.35], [-3.169, -6.07, 13.072], [-1.909, -2.512, 13.072], [-4.426, -3.701, 13.072], [-3.167, -0.143, 13.073], [-4.427, 2.235, 13.07], [-5.686, -1.326, 13.069], [-1.279, -0.733, 14.86], [-2.54, 1.642, 14.86], [-5.055, 0.453, 14.859], [-6.316, -3.106, 14.859], [-3.797, -1.919, 14.861], [-2.539, -4.294, 14.861], [-4.426, -3.7, 16.739], [-3.169, -6.074, 16.739], [-4.427, 2.235, 16.739], [-3.167, -0.139, 16.739], [-1.909, -2.513, 16.739], [-5.686, -1.326, 16.739], [-2.538, 1.641, 18.61], [-1.279, -0.733, 18.61], [-5.056, 0.454, 18.609], [-3.798, -1.919, 18.609], [-2.539, -4.293, 18.61], [-6.315, -3.107, 18.61], [-3.169, -0.14, 20.48], [-1.908, -2.513, 20.481], [-5.685, -1.326, 20.48], [-4.427, -3.7, 20.48], [-3.168, -6.074, 20.48], [-4.427, 2.234, 20.481]]}}], "notes_on_the_results": {"notes": ["at hole barriers under 0.59 eV the Fermi level is inside r²SCAN's own valence band, whose holes may hold the barrier up"]}, "run_times": ["structure search with the learned potential PET-MAD, 6 runs (129 to 272 atoms): 720 to 1,535 s each on 16 vCPUs (AMD EPYC, Intel Xeon).", "r²SCAN relaxation in our DFT code (222 atoms): 247 s on 16 vCPUs (Intel Xeon).", "r²SCAN single point in our DFT code (222 atoms): 824 s on 16 vCPUs (Intel Xeon)."]}